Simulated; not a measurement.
{"formula": "Ti4Ta2Al3N3", "space_group": "C2/c", "property": "relaxed structure and formation energy", "method": {"name": "r²SCAN", "program": "dft", "known_error": "On compounds other than oxides and halides in our tests, it missed measured formation enthalpies by 0.06 eV per atom and volumes by 1.6% on average. Its competing phases and elements may have used any of our builds. Put on one zero, their energies agreed within 0.13 meV per atom in nine of ten, but about one magnetic run in fifty ended in another state."}, "notes": ["A learned potential took the relaxation's first steps, and DFT finished it. No distortion of lower symmetry was looked for, except any that an order of spins or orbitals brings, so the crystal may be unstable against one.", "The values with spin–orbit coupling rest on a further run, with no atom moved. All the others leave it out.", "The hull is built from a list of measured and predicted phases of these elements, in the same method. Most of those were relaxed by a learned potential and then loosely by DFT, which in a few left the potential's cell as it was.", "In our tests the cohesive energies of 22 transition metals missed by 0.4 eV per atom on average, and a compound carries its elements' errors in proportion.", "The states at the Fermi level are averaged over about 0.1 eV.", "A label such as Ti1 counts that element's sites, in the structure's order.", "The formation energy is relative to ω-Ti (lower in r²SCAN than its usual form), bcc Ta, fcc Al and N₂ molecules.", "Our list of phases has no other structure of this formula, so none was compared."], "structure": {"cell": {"a": 8.954, "b": 5.171, "c": 14.094, "beta": 102.21}, "sites": [["Ti", "8f", 0.1122, 0.0829, 0.0871], ["Ti", "8f", 0.2207, 0.0836, 0.4129], ["Ta", "8f", 0.0535, 0.4163, 0.9099], ["Al", "4e", 0, 0.9231, 0.25], ["Al", "8f", 0.1698, 0.4135, 0.25], ["N", "4c", 0.25, 0.25, 0], ["N", "8f", 0.0846, 0.2464, 0.5]], "relaxed_in": "r²SCAN", "before_relaxation": {"source": "a calculated one from the Open Quantum Materials Database", "space_group": "C2/c", "cell": {"a": 9.002, "b": 5.2, "c": 14.065, "beta": 102.34}, "sites": [["Ti", "8f", 0.1124, 0.0824, 0.0874], ["Ti", "8f", 0.2205, 0.0838, 0.4126], ["Ta", "8f", 0.0539, 0.4162, 0.9101], ["Al", "4e", 0, 0.9241, 0.25], ["Al", "8f", 0.1706, 0.4122, 0.2499], ["N", "4c", 0.25, 0.25, 0], ["N", "8f", 0.0842, 0.2474, 0.5]]}}, "values": {"formation_energy_eV_per_atom": -1.127, "energy_above_hull_meV_per_atom": 75, "cohesive_energy_eV_per_atom": 6.11, "band_gap_eV": 0.0, "states_at_fermi_level_per_eV_per_atom": 0.29, "unenhanced_sommerfeld_coefficient_mJ_per_K2_per_mol_of_atoms": 0.69, "density_g_per_cm3": 7.04, "volume_Å3_per_atom": 13.29, "magnetic_order": "none", "formation_energy_with_spin_orbit_eV_per_atom": -1.126, "band_gap_with_spin_orbit_eV": 0.0, "states_at_fermi_level_with_spin_orbit_per_eV_per_atom": 0.3, "dimensions_of_bonding": 3, "is_polar": false, "nearest_neighbours_Å": {"Ti–N": 2.08, "Ta–N": 2.12, "Ta–Al": 2.82}, "neighbours": {"Ti1 and Ti2": "3 N at 2.08 to 2.10 Å, 3 Al at 2.82 Å, 5 Ti at 2.95 to 2.99 Å and 4 Ta at 2.98 to 2.99 Å", "Ta": "3 N (1 at 2.12 and 2 at 2.14 Å), 3 Al at 2.82 Å, 8 Ti (4 at 2.98 and 4 at 2.99 Å) and 1 Ta at 3.02 Å", "Al1 and Al2": "2 Ta at 2.82 Å, 4 Ti at 2.82 Å and 6 Al at 2.96 to 3.04 Å [anticuboctahedron]", "N1 and N2": "4 Ti at 2.08 to 2.10 Å and 2 Ta at 2.12 to 2.14 Å [NTi₄Ta₂ octahedron]"}, "lowest_mixture_of_other_formulas": [{"formula": "AlTi4N3", "space_group": "P6_3/mmc", "share_of_atoms": 0.667, "formation_energy_eV_per_atom": -1.639, "structure_is_from": "the Materials Project"}, {"formula": "Ta2Al", "space_group": "P4_2/mnm", "share_of_atoms": 0.2, "formation_energy_eV_per_atom": -0.302, "structure_is_from": "the Materials Project"}, {"formula": "TaAl3", "space_group": "I4/mmm", "share_of_atoms": 0.133, "formation_energy_eV_per_atom": -0.369, "structure_is_from": "the Materials Project"}], "energy_above_that_mixture_meV_per_atom": 75}, "notes_on_the_results": {"notes": ["Through its 3 N, each Ti shares edges with 2 Ti and 1 Ta, and corners with 5 Ti (Ti–N–Ti 91 to 180°) and 4 Ta. Through its 3 N, Ta shares edges with 2 Ti and 1 Ta, and corners with 8 Ti and 1 Ta (Ta–N–Ta 180°). That count leaves out Al.", "No lower state came from starting with parallel spins."]}, "run_times": {"relaxation_and_ground_state": ["The learned potential PET-MAD, first guess at the structure, which DFT may not use (24 atoms): 19 s on 4 vCPUs (AMD EPYC).", "r²SCAN single point, 5 runs (24 atoms): from 5 s (120 k-points, light settings) to 12 s (300 k-points) on 16 vCPUs (AMD EPYC), summing to 45 s.", "r²SCAN relaxation (24 atoms, 120 k-points, 5 steps): 11 s on 16 vCPUs (AMD EPYC).", "r²SCAN single point with band energies (24 atoms, 192 k-points, bands at 215 k-points): 23 s on 16 vCPUs (AMD EPYC).", "r²SCAN single point with density of states (24 atoms, 72 k-points, 576-point k-mesh for the density of states): 15 s on 16 vCPUs (AMD EPYC).", "r²SCAN+SOC single point with density of states (24 atoms, 72 k-points, 576-point k-mesh for the density of states): 3.3 min on 16 vCPUs (Intel Xeon).", "Together these used 79 vCPU-minutes."]}}